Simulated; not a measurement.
{"formula": "Sr3LaP3", "space_group": "P2_13", "property": "surface energy and band edges", "of": {"face": "(1 1 0)", "termination": "P, with SrLaP2 at 0.75 Å beneath it as cut"}, "method": {"name": "r²SCAN+rVV10 on a slab, with HSE06 for the band edges that are marked so", "program": "dft", "known_error": "In our tests on ten faces, ionisation energies were on average 0.4 eV off in HSE06 and 0.8 in r²SCAN, and up to 1.1 and 1.7 too low (MgO), and seven faces' affinities 0.3 and 0.4 eV off on average, and up to 0.9 and 1.2; the surface energy is untested."}, "notes": ["The band edges are the crystal's own, and leave out the face's states in the gap.", "The cut parts a slightly buckled plane of atoms, and a face that ends in the whole plane can have very different values.", "The cut breaks 13.4 Sr–P (3.02 to 3.36 Å) and 6.7 La–P (3.41 Å) bonds per nm², besides 5.0 Sr–La (3.62 Å) contacts, for the two new faces together.", "The slab is bare and stoichiometric. A learned potential (PET-OMat) chose its cut and starting positions, from which r²SCAN+rVV10 relaxed it, with its middle held. A reconstruction may have been missed.", "The remaining notes are on the crystal's structure and ground state.", "The gap in r²SCAN+rVV10 is typically 20 to 30% too narrow, by our tests."], "structure": {"cell": {"a": 9.18}, "sites": [["Sr", "4a", 0.0658, 0.0658, 0.0658], ["Sr", "4a", 0.5692, 0.5692, 0.5692], ["Sr", "4a", 0.8138, 0.8138, 0.8138], ["La", "4a", 0.3126, 0.3126, 0.3126], ["P", "12b", 0.0079, 0.2505, 0.3783]], "relaxed_in": "r²SCAN+rVV10", "starting_structure": "a guess, made by putting other elements into another crystal's structure, and relaxing or resizing it with learned potentials", "slab": {"atoms": 84, "thickness_A": 19.5, "surface_cell": {"a": 9.18, "b": 12.98, "gamma": 90.0}}}, "values": {"surface_energy_J_per_m2": 1.07, "ionisation_energy_eV": 3.93, "electron_affinity_eV": 2.42, "ionisation_energy_hse06_eV": 4.04, "electron_affinity_hse06_eV": 2.21, "gap_at_face_eV": 0.55, "filled_surface_states_above_valence_top_eV": 0.36, "empty_surface_states_below_conduction_bottom_eV": 0.6, "tensile_surface_stress_averaged_over_directions_N_per_m": -0.6, "outer_atoms_move_out_from_slab_middle_A": {"P": -0.24}}, "ground_state": {"method": "r²SCAN+rVV10", "program": "dft", "energy_above_hull_meV_per_atom": 7, "magnetic_order": "none"}, "notes_on_the_results": {"notes": ["Another cut of this face gives 1.08 J/m².", "The remaining notes are on the crystal's structure and ground state.", "The crystal lies 7 meV per atom above another structure of this formula, one from our own calculations in space group R3c."]}, "run_times": {"this_property": ["The learned potential PET-OMat, first guess at the structure, which DFT may not use (28 atoms): 10 s on 4 vCPUs (AMD EPYC).", "The learned potential PET-OMat, screening and relaxations of candidate slabs, 6 runs: from 83 s (at most 128 atoms, 1 face) to 6.6 min (at most 128 atoms, 9 faces) on 16 vCPUs, summing to 17 min.", "r²SCAN+rVV10 relaxation in a fixed cell, 11 runs (cell with vacuum): from 38 s (56 atoms, 4 k-points, 6 steps) to 7.0 min (140 atoms, 6 k-points, 9 steps) on 16 vCPUs (AMD EPYC), summing to 22 min.", "r²SCAN+rVV10 single point, 21 runs: from 18 s (56 atoms, 4 k-points, cell with vacuum) to 4.4 min (140 atoms, 8 k-points, cell with vacuum) on 16 vCPUs (AMD EPYC), summing to 29 min.", "r²SCAN+rVV10 single point, 2 runs (28 atoms): 22 s (3×3×3 k-mesh) and 41 s (20 k-points) on 4 vCPUs (AMD EPYC).", "r²SCAN+rVV10 single point with band energies, 5 runs (cell with vacuum): from 2.4 min (84 atoms, 9 k-points, bands at 12 k-points) to 6.2 min (140 atoms, 8 k-points, bands at 9 k-points) on 16 vCPUs (AMD EPYC), summing to 22 min.", "r²SCAN+rVV10 single point with band energies (28 atoms, 3×3×3 k-mesh, bands at 1 k-point): 20 s on 4 vCPUs (AMD EPYC).", "HSE06 single point, 6 runs: from 29 s (28 atoms, 3×3×3 k-mesh) to 3.0 min (84 atoms, 2 k-points, cell with vacuum) on 16 vCPUs (AMD EPYC), summing to 13 min.", "Together these used 28 vCPU-hours.", "These runs were for 7 cuts of its faces together."]}}